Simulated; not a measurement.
{"formula": "CaLa2Rh", "space_group": "R3m", "property": "electric field gradients and quadrupole couplings", "method": {"name": "r²SCAN", "program": "dft", "known_error": "In our tests on 74 crystals, none a known magnet or with a U, 83 quadrupole couplings lay typically 10% from the measured ones, but small ones can be far off, and in four salts with nearly degenerate d orbitals Fe's Mössbauer splittings were mostly 1.6 to 3 times too large."}, "notes": ["The gradients are those of the magnetic state, whose order, uneven filling of the orbitals or slight distortion can give a site a gradient or an asymmetry that the structure's symmetry forbids."], "caution": "Some of these results are doubtful; see the notes after them.", "values": {"sites": null}, "structure": {"cell": {"a": 4.13, "c": 29.822}, "sites": [["Ca", "3a", 0, 0, 0], ["La", "3a", 0, 0, 0.2198], ["La", "3a", 0, 0, 0.4474], ["Rh", "3a", 0, 0, 0.8344]], "relaxed_in": "r²SCAN", "starting_structure": "a calculated one from the Alexandria database"}, "ground_state": {"method": "r²SCAN", "program": "dft", "energy_above_hull_meV_per_atom": 32, "magnetic_order": "antiferromagnetic"}, "notes_on_the_results": {"notes": ["The gradients are for atoms at rest. Vzz is the tensor's principal value of largest size, in 10²¹ V/m², and η its asymmetry. C_Q is the size of eQVzz/h, for ¹³⁹La, which has spin 7/2 and Q = +206 mb (Stone, IAEA, INDC(NDS)-0833, 2021). A site's number counts its element's sites in the structure's order. None is given as a value, since a gradient at La didn't settle.", "The gradient at La1 didn't settle, since its Vzz of about −0.42 changes by 0.48 on a coarser mesh of k-points.", "The gradient at La2 didn't settle, since its Vzz of about −0.13 changes by 0.87 on a coarser mesh of k-points.", "Vzz at other sites: Ca −0.05, Rh −2.68. Vzz at Ca and Rh is unsure, since it changes much with the k-points.", "At another element's site that isn't called unsure, a coarser mesh of k-points may change the gradient by up to a quarter, or by 0.04 × 10²¹ V/m² where it is small.", "The remaining notes are on the crystal's structure and ground state.", "DFT often gives a metal weak moments that the real one lacks, so this one's may not be real."]}, "run_times": {"this_property": ["r²SCAN single point with electric field gradients, 2 runs (8 atoms, spin-polarised): 3.0 min (800 k-points) and 7.8 min (1,600 k-points) on 16 vCPUs (AMD EPYC)."]}}